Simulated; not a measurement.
{"property": "binding of a point defect to a dislocation", "host": "AlSb", "host_structure": "zinc-blende", "dislocation": "30° Shockley partial", "burgers_vector": "1/6⟨112⟩, 2.52 Å long", "line": "⟨110⟩", "glide_plane": "{111}", "core": "Al core", "form": "glide set, with its core atoms paired along the line", "defect": "Ge in place of Sb", "series": ["Substitutes for Sb, and its vacancy, at the 30° Shockley partial (Al core) in AlSb, by defect", "Ge in place of Sb at the dislocations of AlSb, by dislocation"], "definition": "The defect's energy in the perfect crystal less that at its best place found at the core, each over the same cell without it, so that a positive value means attraction. The defect is defined by the atoms added and removed, and may take any shape. The main value has the Fermi level at the middle of each method's own gap, and on each side the charge that HSE06 makes stable there, among those found. The cores' own bands keep their filling.", "cell": "A periodic cell of 576 atoms, 17.5 Å long along the line, has two straight dislocations of opposite sign, joined by a ribbon of intrinsic stacking fault. Each lies 21 Å from the nearest other, and the cell was strained to cancel its mean stress, except along the line. The two cores are chemically unlike, and can carry opposite charges, which shifts each one's electrostatic potential. One dislocation takes the defect.", "method": "Plane-wave PAW DFT in our DFT code, at 0 K, with no vibrations or spin–orbit coupling. Every run has a cutoff of 330 eV (the middle of its fade, and below the program's default for many elements), with our DFT code's larger frozen core for Sb, and Gaussian smearing of 0.01 eV. r²SCAN relaxed the structures, at its own lattice. The values in HSE06 and a dielectric-dependent r²SCAN hybrid (9.7% exact exchange, which is 1/ε∞ in r²SCAN) are single points on those. Each supercell's energy follows our DFT code's search for lower electronic states, magnetic ones included. The reference is a perfect supercell of 576 atoms with the same length along the line. Forces are under 0.02 eV/Å, at the k-point (¼, ¼, ¼). Charged cells have Kumagai and Oba's correction, with r²SCAN's static permittivity (a mean of 11.6), and the two cells are aligned by the potential at the atoms farthest from the cores. A charge counts only where our own test finds its carriers bound to the defect, and not spread through the cell or along a core. A carrier that only a hybrid's own relaxation would trap is missed.", "search": "At the core the learned potential PET-MAD made 68 relaxations, from unlike sites and from random leaps. At each charge of the main search another learned potential relaxed 48 starts. DFT relaxed 27 structures: the lowest of those and some sites picked for their strain or bonding, and at other charges its own lowest and some with a bond opened, and some for their likeness to the crystal's best. The perfect crystal was searched likewise, with 3 in DFT.", "known_errors": "This kind of calculation missed its small check against measurements. In Si, r²SCAN binds neutral O 44% and neutral B 90% more strongly than measured, and neutral Au 53% more weakly, though measurements average over sites. A weaker check of sites, mostly against images of nitride alloys, passed with 9 of 10: in eight cases in GaN, AlN and diamond (four from one experiment) r²SCAN puts the solute on the observed side of the core, as its size alone would, and in GaN it picks the dislocation that gathers more Al, but not the one that gathers more Mg. Binding energies in other hosts, and the charge levels, are unchecked. In 15 repeats, a cell with 1.8 times the atoms changed r²SCAN's binding by 0.025 eV (3%) on average, and by up to 0.08 eV (20%) for a charged dopant in GaAs. In 5, a longer line changed it by 0.016 eV (1%) on average. In 29 random cases, two searches from different seeds, one twice as wide and neither with exchanges of atoms, gave main values within 0.05 eV in 25. For a vacancy and an interstitial in SiC they differed by 0.6 and 0.7 eV (19 and 66%). In 6 cases the energy at some charge differed by over 0.1 eV, so the other charges and the levels are less sure. On 67 bindings in 14 semiconductors, r²SCAN in VASP differed by 0.024 eV (2%) on average, and at most by 0.18 eV (43%), for Cu in InP. That leaves out five in which VASP ended in another spin state, and those in which it gave no value. In 58 tests of r²SCAN, PBEsol and RPBE on small cells, these settings gave forces within 0.5% of those at 600 eV with the default cores.", "doubts": ["A charged defect's binding here includes the electrostatic potential of a charged line, which depends on the distance to the other core, and in a real crystal on its screening.", "Some of these results are doubtful; see the notes after them."], "charge": {"at_the_core": -1, "in_the_perfect_crystal": -1}, "binding_energy_eV": {"r²SCAN": -0.06, "HSE06": -0.08, "dielectric-dependent r²SCAN hybrid": -0.07}, "agreement": "All find repulsion. They span 0.02 eV, or 29% of their mean size.", "by_charge": {"+3": {"r²SCAN at the core": "leaves holes in a band", "r²SCAN in the perfect crystal": "not calculated"}, "+2": {"r²SCAN at the core": "leaves holes in a band", "r²SCAN in the perfect crystal": "not calculated"}, "+1": {"r²SCAN at the core": "4 Al at 2.42–2.56 Å, 0.0 μB", "r²SCAN in the perfect crystal": "leaves holes in a band"}, "0": {"r²SCAN at the core": "4 Al at 2.46–2.53 Å, 1.0 μB", "r²SCAN in the perfect crystal": "leaves holes in a band"}, "−1": {"r²SCAN at the core": "4 Al at 2.44–2.46 Å, 0.0 μB", "r²SCAN in the perfect crystal": "4 Al at 2.47 Å, 0.0 μB", "binding_eV": {"r²SCAN": -0.06, "HSE06": -0.08}}}, "charge_levels": {"about": "Transitions between the charges that count, in eV above the perfect crystal's valence edge, so with no shallow, hydrogen-like ones. HSE06 has only the charges that r²SCAN makes stable, or nearly so, in or near its gap, at the core or in the crystal. The core's are given only within the window in which the clean core stays neutral, as judged by the clean array's bands and by opening a bond to trap two carriers.", "r²SCAN": {"crystal's_gap": 1.52, "in_the_perfect_crystal": "none found", "window": [0.14, 1.0], "at_the_core": {"+1/−1": 0.41}, "binding_eV_with_the_Fermi_level_at_the_window's_ends": [0.48, -0.06]}, "HSE06": {"crystal's_gap": 1.79, "in_the_perfect_crystal": "none found", "window": [0.28, 1.35], "at_the_core": {"+1/−1": 0.6}, "binding_eV_with_the_Fermi_level_at_the_window's_ends": [0.57, -0.08]}}, "by_place": {"about": "r²SCAN's binding at each unlike place that it relaxed, with the charge −1 there and in the perfect crystal. It leaves out 1 where the defect didn't hold that charge or the other dislocation changed, which may be lower.", "columns": ["x from the core's middle (Å)", "y", "the clean site's volume (% over the crystal's)", "nearest atoms", "binding (eV)"], "rows": [[9.6, -11.4, 0.0, "4 Al at 2.47–2.48 Å", 0.01, "between the dislocations"], [-1.2, 6.6, -2.4, "4 Al at 2.44–2.46 Å", -0.06], [-3.6, 3.0, -1.3, "4 Al at 2.45–2.47 Å", -0.11], [3.3, -4.2, -0.2, "4 Al at 2.48–2.51 Å", -0.11], [6.1, -0.6, 0.3, "4 Al at 2.47–2.49 Å", -0.12], [-0.5, -4.1, 3.7, "4 Al at 2.46–2.56 Å", -0.17], [-2.3, -0.6, -0.1, "4 Al at 2.45–2.47 Å", -0.21], [0.1, 3.1, -0.2, "4 Al at 2.43–2.47 Å", -0.22], [2.4, -0.6, 0.7, "4 Al at 2.46–2.48 Å", -0.23], [2.2, -0.6, 9.5, "4 Al at 2.48–2.51 Å", -0.31]]}, "structures_in_r²SCAN": {"about": "Of the main states. Atoms are given in Å from the guest, with z along the line, and at the core y normal to {111}. The crystal's nearest neighbours are 2.68 Å apart. A Löwdin charge depends on its basis, and suits only a comparison of the two places.", "clean_core": {"period_ang": 8.74, "in_8.74_ang_of_line": {"rings_of_3_4_5_or_7_atoms": {"5": 3}, "atoms_without_their_four_usual_neighbours": {"Al bonded to 1 Al and 3 Sb": 2}}, "shortest_and_longest_bonds_ang": {"Al–Sb": [2.63, 2.77], "Al–Al": [2.62, 2.62]}, "least_and_greatest_bond_angle_deg": [86, 129]}, "at_the_core": {"ang_from_the_core's_middle": 6.8, "side": "the extra half-plane's (compressed)", "clean_site's_Voronoi_volume_percent_over_the_crystal's": -2.4, "clean_site's_neighbours": {"Al": 4}, "electron's_potential_energy_at_the_clean_site_over_the_far_atoms'_eV": 0.18, "nearest_atoms": "4 Al at 2.44–2.46 Å", "ang_off_its_site": 0.0, "host_atoms_that_moved_over_0.3_bonds": 0, "Lowdin_charge_e": -0.47, "moment_added_to_the_cell_muB": 0.0, "charge_correction_eV": 0.05, "atoms": ["Ge 0.00 0.00 0.00", "Al 0.04 -2.44 0.01", "Al -1.14 0.74 -2.03", "Al 2.35 0.73 -0.12", "Al -1.15 0.75 2.05", "Sb -3.69 -0.13 -2.05", "Sb -1.25 3.42 -2.15", "Sb 2.53 3.40 -0.10", "Sb -1.25 3.42 2.21", "Sb 3.77 -0.06 2.00", "Sb 1.23 -3.53 -2.15", "Sb 1.27 -3.55 2.10", "Sb 0.01 -0.08 4.32", "Sb 0.01 -0.08 -4.34", "Sb -3.69 -0.12 2.30", "Sb -2.36 -3.68 0.19", "Sb 3.76 -0.06 -2.30"]}, "in_the_perfect_crystal": {"nearest_atoms": "4 Al at 2.47 Å", "ang_off_its_site": 0.0, "host_atoms_that_moved_over_0.3_bonds": 0, "Lowdin_charge_e": -0.46, "moment_added_to_the_cell_muB": 0.0, "charge_correction_eV": 0.05, "atoms": ["Ge 0.00 0.00 0.00", "Al 2.33 0.82 0.00", "Al 0.00 -2.47 0.00", "Al -1.17 0.82 2.02", "Al -1.16 0.82 -2.02", "Sb 1.24 -3.54 2.15", "Sb 3.75 0.01 2.15", "Sb 1.24 -3.54 -2.15", "Sb -1.26 3.52 2.17", "Sb 2.51 3.52 0.00", "Sb -2.49 -3.54 0.00", "Sb 3.75 0.01 -2.15", "Sb -3.74 0.01 -2.18", "Sb -1.26 3.52 -2.18", "Sb -3.74 0.01 2.18", "Sb -0.02 0.01 4.33", "Sb -0.01 0.01 -4.33"]}}, "notes_on_the_results": {"doubts": ["The defect is hardly bound or is repelled, so the value is only that of the best place tried, 7 Å from the core's middle, and would tend to zero farther out."]}, "run_times": ["r²SCAN relaxation of the host alone in the dipole's cell, with a search for lower electronic states, in our DFT code (576 atoms): 37 s on one H100.", "a search of a defect's sites and shapes, with the learned potential PET-MAD, 2 runs (576 atoms): 115 to 132 s each on 16 vCPUs (Intel Xeon).", "r²SCAN relaxation of the defect in the dipole's cell, with a search for lower electronic states, in our DFT code, 27 runs (576 atoms): 35 to 258 s each on one H100.", "relaxations with a learned potential, and not DFT, 8 runs (576 atoms): 4 to 9 s each on one shared H100.", "r²SCAN relaxation of the host after the guest has left, in the dipole's cell, with a search for lower electronic states, in our DFT code (576 atoms): 54 s on one H100.", "HSE06 single point of the defect in the dipole's cell, with a search for lower electronic states, in our DFT code, 3 runs (576 atoms): 63 to 75 s each on one H100.", "HSE06 single point of the host alone in the dipole's cell, with a search for lower electronic states, in our DFT code (576 atoms): 66 s on one H100.", "r²SCAN relaxation of carriers that the clean core traps, in the dipole's cell, with a search for lower electronic states, in our DFT code, 2 runs (576 atoms): 34 to 206 s each on one H100.", "HSE06 single point of carriers that the clean core traps, in the dipole's cell, with a search for lower electronic states, in our DFT code (576 atoms): 61 s on one H100.", "dielectric-dependent r²SCAN hybrid single point of the defect in the dipole's cell, with a search for lower electronic states, in our DFT code (576 atoms): 92 s on one H100.", "dielectric-dependent r²SCAN hybrid single point of the host alone in the dipole's cell, with a search for lower electronic states, in our DFT code (576 atoms): 89 s on one H100.", "r²SCAN relaxation of the host alone in the perfect supercell, with a search for lower electronic states, in our DFT code (576 atoms): 31 s on one H100.", "r²SCAN relaxation of the defect in the perfect supercell, with a search for lower electronic states, in our DFT code, 3 runs (576 atoms): 38 to 68 s each on one H100.", "HSE06 single point of the defect in the perfect supercell, with a search for lower electronic states, in our DFT code (576 atoms): 65 s on one H100.", "HSE06 single point of the host alone in the perfect supercell, with a search for lower electronic states, in our DFT code (576 atoms): 67 s on one H100.", "dielectric-dependent r²SCAN hybrid single point of the defect in the perfect supercell, with a search for lower electronic states, in our DFT code (576 atoms): 94 s on one H100.", "dielectric-dependent r²SCAN hybrid single point of the host alone in the perfect supercell, with a search for lower electronic states, in our DFT code (576 atoms): 93 s on one H100."]}